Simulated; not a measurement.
{"step": "Rh(Cp)* + O* → Rh* + cyclo[CH(O)CHCHCHCH]*", "abbreviations": {"Cp": "cyclopentadienyl, C5H5"}, "face": "Rh(211)", "about": "Part of a network of reactions for the thermal atomic layer deposition of Rh on itself. The slab was cut from the crystal at rev-vdW-DF2's lattice (a = 3.811 Å), and is 8.4 Å thick, with its lowest 50% of atoms held. It has (111) terraces three atoms wide, between (100) steps. In rev-vdW-DF2's tests of this slab with Cl, CO and an adatom, a finer k-mesh than the energies' moved an energy of adsorption by up to 0.02 eV (1.3%), a wider cell (where the site was the same) by 0.006 eV (0.4%), and more held layers by 0.03 eV (1.7%), where the percentages are of those energies' mean size. The clean slab has no moment in rev-vdW-DF2, but r²SCAN+rVV10 has a magnetic state that is 2 meV an atom lower, which isn't used.", "method": "Plane-wave PAW DFT in our DFT code. rev-vdW-DF2 made the structures and vibrations, from starts that learned potentials proposed, and r²SCAN+rVV10, optB88-vdW and RPBE are single points on those structures. optB88-vdW is close kin to rev-vdW-DF2, so their agreement shows little, and RPBE has no dispersion, so it binds large fragments too weakly. A star marks what is adsorbed. Each fragment is alone in its cell on a clean face, where a film that grows is crowded and rough. Energies are electronic, with no zero-point energy unless they say so. The slab is Rh72, with its lowest 36 atoms held, in a cell of 1.07 nm² by 25 Å, with a dipole correction. Its k-mesh is 2×2 shifted for structures and 3×3 for energies, which are extrapolated from a Gaussian smearing of 0.2 eV. Each energy had a search for lower electronic states. rev-vdW-DF2's also tested for a magnet, and the other methods have spin only where it found one. Wavenumbers are with the slab held still, so by the reduced mass the stretch of a bond to one of its atoms is too low, by up to about half where that atom is much the lighter. Reactants and products are each at their lowest found, and apart, from runs that aren't among those timed here. Atoms count as bonded within 1.22 times the sum of their covalent radii plus 0.1 Å, and hollows of different stacking aren't told apart.", "search": "The learned potential PET-MAD began 32 scans, and refined the lowest. Another learned potential climbed from 32 copies of the lowest tops. DFT tried 2 of the lowest paths, and a lower one may exist. Moves between sites and conformers are taken to be faster than the step. One calculator jumped between all these structures, which is the likely cause of any warning on its trajectory's energy.", "known_errors": ["Against 15 barriers of small molecules on Ru, Rh, Ir and NiAl, derived from measurements (three are those of functionals that match molecular beams, one of them RPBE), the mean absolute error was 0.41 eV (46% of the mean size) in rev-vdW-DF2, 0.50 (55%) in r²SCAN+rVV10, 0.35 (39%) in optB88-vdW and 0.16 (18%) in RPBE. On average rev-vdW-DF2 put the 7 from the gas 0.56 eV (77%) too low, the 5 splittings on the surface 0.29 eV (31%) too low and the 3 recombinations 0.28 eV (22%) too high. In rev-vdW-DF2, 29 differences between them of over 0.2 eV (0.87 on average) were 58% off, and 86% had the right sign. So rev-vdW-DF2 missed our pass mark (0.2 eV and 25%, with differences under 50% off and 85% right in sign). RPBE met it. Trends between faces are barely tested. No measured case had a halogen, a precursor or a large ligand, or was on Mo or a silicide.", "In all 26 whole reactions that were checked against tabulated enthalpies (of metal halides, carbonyls and RuO₄), all four methods put the way from the gaseous precursor to the film too far uphill, by a mean 1.6 to 1.9 eV a molecule (47% to 57% of the mean size). Their spread doesn't show this error, and how it's shared among the steps is unknown.", "A random 162 steps were searched again on PET-MAD alone, about three times as hard and from another seed. In rev-vdW-DF2 its top was over 0.1 eV lower (about 14% of a typical barrier) in 24, and that much higher in 11. Only 10 of the lower ones were converged saddles that lead to the products, and those were at most 0.5 eV lower.", "As a test of the program alone, VASP made r²SCAN+rVV10 single points on the same structures for 1099 steps of smaller fragments without spin. Its barriers differed from our DFT code's by a mean 0.004 eV (0.6% of their mean size), and by at most 0.03."], "outcome": "The top is a saddle that was converged on DFT's forces, with a negative curvature along its mode. DFT relaxations from its two sides gave the structures before and after it. Those could stop at 0.05 eV/Å, so either may be a shelf and no true minimum. It's the highest point of a path of several stages, not all of which DFT followed.", "top_above_the_reactants_eV": {"rev-vdW-DF2": 2.28, "r²SCAN+rVV10": 2.37, "optB88-vdW": 2.24, "RPBE": 2.42, "range": "0.18 eV, 8% of their mean size (0.13 eV without RPBE)"}, "reaction_energy_eV": {"rev-vdW-DF2": 1.03, "r²SCAN+rVV10": 1.07, "optB88-vdW": 1.0, "RPBE": 1.07, "range": "0.07 eV, 7% of their mean size (0.07 eV without RPBE)", "signs": "agree"}, "rates": {"about": "By transition-state theory, at kT/h over the highest in free energy of the top and the two sides, with no tunnelling, diffusion or count of equivalent paths. Where two fragments meet, a constant is per site, and is to be multiplied by both coverages. The adsorbate's atoms vibrate harmonically on a rigid slab, with imaginary modes and those under 50 cm⁻¹ raised to that, which understates the entropy of what is loosely bound.", "°C": [200, 300, 400], "forward": {"rev-vdW-DF2_zero_point_change_to_the_top_eV": -0.03, "rev-vdW-DF2_prefactor_over_the_top_at_300_°C_per_s": "9.4e+12", "log10_rate_constant_per_s": {"rev-vdW-DF2": [-11.0, -6.8, -3.8], "r²SCAN+rVV10": [-12.0, -7.6, -4.5], "optB88-vdW": [-10.6, -6.4, -3.5], "RPBE": [-12.5, -8.0, -4.9], "range": [1.9, 1.6, 1.4], "range_without_RPBE": [1.4, 1.2, 1.0]}}, "backward": {"rev-vdW-DF2_zero_point_change_to_the_top_eV": -0.08, "rev-vdW-DF2_prefactor_over_the_top_at_300_°C_per_s": "2.4e+13", "log10_rate_constant_per_s": {"rev-vdW-DF2": [0.8, 3.1, 4.7], "r²SCAN+rVV10": [0.3, 2.6, 4.3], "optB88-vdW": [0.9, 3.2, 4.7], "RPBE": [-0.2, 2.2, 4.0], "range": [1.1, 1.0, 0.7], "range_without_RPBE": [0.6, 0.6, 0.4]}}}, "in_rev-vdW-DF2": {"apart": {"Rh(Cp)*": "Rh to 5 Rh; C to 1 Rh (×4)", "O*": "O to 2 Rh", "Rh*": "Rh to 5 Rh", "cyclo[CH(O)CHCHCHCH]*": "O to 1 Rh; C to 1 Rh (×4)"}, "along_the_path": {"before": {"eV_against_the_top_on_the_structures_mesh": -1.07, "parting_Rh1–C2_Å": 2.2, "forming_C4–O12_Å": 2.75, "bonded": "Rh to 5 Rh; C to 1 Rh (×3); O to 2 Rh"}, "top": {"eV_against_the_top_on_the_structures_mesh": 0.0, "parting_Rh1–C2_Å": 2.17, "forming_C4–O12_Å": 2.02, "bonded": "Rh to 5 Rh; C to 1 Rh (×3); O to 1 Rh"}, "after": {"eV_against_the_top_on_the_structures_mesh": -0.83, "parting_Rh1–C2_Å": 2.12, "forming_C4–O12_Å": 1.46, "bonded": "Rh to 5 Rh; C to 1 Rh (×3); O to 1 Rh"}}, "at_the_top": {"bonds_to_the_slab_Å": {"Rh1–Rh(s)": [2.52, 2.57, 2.67, 2.71, 2.98], "C6–Rh(s)": [2.19], "C8–Rh(s)": [2.2], "C10–Rh(s)": [2.21], "O12–Rh(s)": [2.05]}, "own_bonds_Å": {"Rh1–C2": 2.17, "C2–C4": 1.45, "C4–C6": 1.45, "C6–C8": 1.48, "C2–C10": 1.47, "C8–C10": 1.43, "Rh1–O12": 1.98}, "bader_charge_e": -0.37, "bader_charges_e": {"Rh1": 0.34, "C2": -0.11, "C4": 0.08, "C6": -0.1, "C8": -0.09, "C10": -0.08, "O12": -0.73}, "work_function_eV": {"clean": 5.15, "with_it": 4.31}, "d_band_centre_of_the_bonded_atoms_when_clean_eV": -1.76, "largest_move_of_a_slab_atom_Å": 0.16, "wavenumbers_cm-1": "469i 62 87 110 133 142 179 271 331 340 356 433 562 585 720 733 753 764 798 850 920 925 945 977 1011 1034 1225 1259 1280 1332 1358 3063 3069 3089 3102 3116", "structure_Å": "Rh1 0.00 0.00 0.77; C2 -0.83 -0.59 2.69; H3 -0.51 0.23 3.34; C4 -0.19 -1.89 2.71; H5 0.68 -2.13 3.31; C6 -1.12 -2.88 2.18; H7 -1.05 -3.93 2.46; C8 -2.42 -2.20 2.03; H9 -3.37 -2.73 2.10; C10 -2.24 -0.81 2.33; H11 -3.03 -0.12 2.63; O12 1.01 -1.66 1.10; Rh(s) -0.99 0.66 -1.45; Rh(s) 1.15 -1.08 -1.38; Rh(s) 1.49 1.50 -0.67; Rh(s) -2.41 -1.06 0.15; Rh(s) -0.31 -2.89 0.14"}}, "notes_on_the_results": {"doubts": ["Rh(Cp)* has a ring that lies on the slab, and holds its Rh by only one carbon, so it's well on the way to splitting."]}, "run_times": ["a search for a fragment's poses with the learned potential PET-MAD (83 atoms): 584 s on 16 vCPUs (AMD EPYC).", "a search for a step's saddles with the learned potential PET-MAD (84 atoms): 1,845 s on 16 vCPUs (Intel Xeon).", "rev-vdW-DF2 search for a saddle and its ends in our DFT code, with the learned potential PET-MAD choosing the steps (84 atoms): 1,162 s on 16 vCPUs (Intel Xeon).", "rev-vdW-DF2 relaxation of a slab in our DFT code (72 atoms): 34 s on 16 vCPUs (AMD EPYC).", "rev-vdW-DF2 single point on a slab in our DFT code, with a search for lower electronic states, 3 runs (72 to 84 atoms): 25 to 759 s each on 16 vCPUs (AMD EPYC).", "r²SCAN+rVV10 single point on a slab in our DFT code, with a search for lower electronic states, 2 runs (72 to 84 atoms): 122 to 166 s each on 16 vCPUs (AMD EPYC).", "optB88-vdW single point on a slab in our DFT code, with a search for lower electronic states, 2 runs (72 to 84 atoms): 38 to 213 s each on 16 vCPUs (AMD EPYC, Intel Xeon).", "RPBE single point on a slab in our DFT code, with a search for lower electronic states, 2 runs (72 to 84 atoms): 29 to 52 s each on 16 vCPUs (AMD EPYC).", "searches for saddles and their ends with a learned potential, and not DFT (84 atoms): 27 s on one shared H100.", "rev-vdW-DF2 force constants of an adsorbate by finite differences in our DFT code, 2 runs (84 atoms): 614 to 1,920 s each on 16 vCPUs (AMD EPYC, Intel Xeon)."]}